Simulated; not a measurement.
{"material": "amorphous As₁₅S₈₅", "nominal_atomic_percent": {"As": 15.0, "S": 85.0}, "how_its_cells_were_made": "A learned potential (a NEP) cooled 6 melts of about 100 atoms (starting temperature 1200 K) at 0.7 K/ps, under 0.3 GPa, and another, PET-MAD, annealed them. VASP, in r²SCAN+rVV10 without spin, then relaxed each glass's atoms and volume at 0 K. The melts were cooled under a load, which was chosen to bring six trial glasses near their measured densities. So fast a quench leaves more disorder than a real glass has, and the composition may really crystallise or unmix.", "cell": "Number 5 of 6. One cell's values scatter about the glass's.", "atoms_in_the_cell": {"As": 16, "S": 87}, "structure": {"method": "A learned potential's quench, last relaxed in r²SCAN+rVV10 by our DFT code.", "cubic_cell_side_angstrom": 13.999, "positions_angstrom": {"As": [[11.19, 12.44, 11.43], [13.69, 11.46, 5.42], [10.83, 9.39, 8.73], [3.23, 11.43, 8.93], [10.6, 3.38, 3.93], [8.62, 8.71, 13.66], [2.05, 8.37, 12.05], [11.5, 5.03, 0.08], [5.51, 10.95, 0.13], [4.19, 0.35, 7.14], [6.02, 12.03, 11.35], [1.35, 7.48, 4.23], [12.1, 6.93, 5.5], [13.54, 13.34, 1.44], [4.96, 3.95, 0.07], [9.26, 1.81, 9.89]], "S": [[7.3, 2.42, 12.51], [1.21, 10.5, 11.76], [7.42, 4.61, 5.26], [10.87, 10.55, 1.4], [9.35, 2.73, 7.76], [12.78, 1.18, 10.66], [1.43, 2.84, 3.03], [5.25, 2.29, 12.54], [5.59, 9.84, 10.63], [7.41, 11.84, 13.14], [11.93, 9.18, 0.33], [12.5, 3.45, 5.18], [5.51, 2.07, 2.85], [5.12, 5.8, 12.71], [9.3, 6.51, 8.18], [4.26, 8.37, 6.02], [3.47, 7.45, 1.07], [13.94, 7.47, 12.24], [2.51, 9.05, 0.19], [6.21, 13.39, 6.73], [3.36, 6.78, 4.88], [1.69, 4.23, 7.03], [5.8, 3.77, 7.94], [7.52, 11.83, 4.08], [11.71, 2.56, 2.08], [4.03, 0.77, 3.76], [8.54, 12.5, 2.42], [6.67, 7.25, 3.29], [2.72, 3.57, 0.05], [3.15, 12.34, 6.86], [5.24, 5.47, 9.04], [7.74, 3.34, 10.7], [7.2, 5.1, 3.36], [13.53, 4.38, 13.2], [6.64, 1.1, 1.5], [9.17, 9.45, 1.79], [4.24, 12.23, 12.78], [11.23, 7.16, 8.63], [1.93, 9.66, 3.79], [8.41, 7.23, 9.84], [9.14, 1.07, 6.58], [10.52, 5.61, 3.33], [11.93, 1.67, 12.41], [8.61, 5.54, 12.75], [0.06, 10.4, 3.39], [0.35, 6.15, 13.8], [11.96, 4.84, 6.56], [5.27, 10.44, 8.69], [13.1, 0.33, 3.64], [10.64, 9.09, 12.7], [2.23, 0.7, 9.91], [13.61, 10.01, 10.59], [6.04, 7.58, 6.5], [10.57, 5.35, 12.05], [7.57, 0.39, 9.62], [8.79, 6.59, 0.49], [10.84, 9.97, 5.19], [4.96, 12.07, 2.02], [1.18, 1.08, 8.18], [13.28, 13.21, 11.01], [8.43, 0.55, 2.41], [4.27, 0.57, 9.44], [5.33, 7.15, 0.26], [5.86, 10.79, 3.34], [2.01, 5.77, 8.35], [8.54, 12.54, 9.21], [10.35, 3.11, 0.65], [10.53, 12.91, 9.25], [0.47, 13.55, 4.92], [12.49, 6.23, 3.39], [11.52, 11.92, 4.96], [7.43, 8.05, 4.94], [9.63, 9.85, 6.84], [3.35, 5.09, 9.74], [0.15, 7.75, 6.13], [0.39, 2.97, 8.05], [5.45, 4.06, 5.98], [0.52, 0.92, 0.14], [8.75, 9.29, 9.7], [10.4, 0.2, 12.6], [1.93, 9.64, 8.27], [2.17, 4.36, 1.9], [0.17, 10.59, 8.64], [7.25, 0.9, 5.79], [1.63, 12.6, 1.77], [2.4, 0.35, 0.84], [2.87, 2.29, 4.44]]}}, "density": {"method": "The volume that VASP's r²SCAN+rVV10 gave after the learned potential's quench.", "known_error": "It was about 4% under the measured density in 32 chalcogenide glasses and films.", "g_per_cm3": 2.41}, "thermal_conductivity": {"method": "Calculated by the harmonic theory of Allen and Feldman, in r²SCAN+rVV10 without spin, by our plane-wave PAW DFT code. That relaxed the cell's atoms again at its volume, to 0.003 eV/Å, and found its force constants by perturbation theory, at 300 eV and Γ. They were interpolated to 4×4×4 wavevectors, with the long-ranged forces of the Born charges. A mode's diffusivity sums its couplings to the others by the heat flux, and we gave that sum's delta function a Gaussian's standard deviation of 0.6 meV, which is four spacings of the lower half of the modes. The modes have Bose–Einstein statistics, and the structure is frozen at every temperature. Anharmonicity, the long free paths of sound waves, any electrons' heat and a film's interfaces are left out.", "known_error": "It usually reads low, and it failed its check on changes. For about 35 chalcogenide glasses and films at room temperature, it gave a median of about 0.75 of the measured value, and 0.6 to 1.15 for eight in ten. Most bulk selenides read about 0.7, as did Ge₂Sb₂Te₅, the best-measured film, while one laboratory's films and two Te-rich glasses mostly read high. It followed the changes among bulk Ge–Ga–Se glasses, but among like tellurides it did worse than assuming none. Other temperatures are unchecked, and many such glasses soften or crystallise below 600 K.", "cautions": ["Some of these results are doubtful; see the notes after them."], "at_300_k_w_per_m_k": 0.15, "along_x_y_and_z_at_300_k_w_per_m_k": [0.151, 0.159, 0.141], "by_temperature_w_per_m_k": {"100 K": 0.136, "150 K": 0.144, "200 K": 0.147, "250 K": 0.149, "300 K": 0.15, "400 K": 0.151, "500 K": 0.152, "600 K": 0.152}, "notes_on_the_results": {"cautions": ["In this cell, some interpolated modes away from Γ are imaginary, and are left out."]}}, "dielectric_response": {"method": "Perturbation theory in r²SCAN+rVV10 by our DFT code, on one shifted k-point, with the ions' part from the harmonic modes at Γ. One soft mode can dominate that part in a cell.", "known_error": "These weren't checked against measurements, and defect levels in a quenched cell's gap can inflate them. In 99 chalcogenide cells the electronic constant was a median 6% above that of a method in VASP, and the static one 9%.", "electronic_dielectric_constant": 5.03, "static_dielectric_constant": 5.93, "mean_born_charges_e": {"As": 1.62, "S": -0.3}}, "run_times": ["r²SCAN+rVV10 relaxation, perturbation theory with a field and Allen–Feldman sums in our DFT code (103 atoms): 546 s on 16 vCPUs (Intel Xeon)."]}